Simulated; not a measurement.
{"formula": "FeGa2Se2S2", "space_group": "C2", "property": "magnetic ground state among collinear orders", "method": {"name": "r²SCAN", "program": "dft", "known_error": "On insulators without a U in our tests, it told rightly whether a magnet has a net moment or is an antiferromagnet in 124 of 135, missed measured ordered moments by 0.4 μB on average, and gave an order to 9 of 22 that really have none. Its competing phases and elements may have used any of our builds. Put on one zero, their energies agreed within 0.13 meV per atom in nine of ten, but about one magnetic run in fifty ended in another state."}, "notes": ["The moments are spins alone, and a site's is that within a sphere whose radius is about 0.4 of its atom's shortest bond."], "caution": "Some of these results are doubtful; see the notes after them.", "structure": {"cell": {"a": 7.714, "b": 10.479, "c": 5.458, "beta": 133.68}, "sites": [["Fe", "2a", 0, 0, 0], ["Ga", "2a", 0, 0.492, 0], ["Ga", "2b", 0, 0.7375, 0.5], ["Se", "4c", 0.2355, 0.359, 0.4987], ["S", "4c", 0.2394, 0.6184, 0.9896]], "relaxed_in": "r²SCAN", "starting_structure": "a calculated one from the Open Quantum Materials Database"}, "values": {"magnetic_order": "antiferromagnetic", "kind_of_order_is_decided_in_this_method": true, "net_moment_μB_per_formula_unit": 0.0, "site_moments_μB": {"Fe": [3.29, -3.29], "Se": [0.03, -0.03], "S": [0.04, -0.04]}, "list_of_orders": [{"order": "the ground state's order (spins opposed in none of the Fe–Fe pairs at 5.46 Å, all at 5.58 Å and half at 6.51 Å)", "energy_meV_per_magnetic_atom": -4.7}, {"order": "spins opposed in all of the Fe–Fe pairs at 5.46 Å, all at 5.58 Å and all at 6.51 Å", "energy_meV_per_magnetic_atom": -4.5}, {"order": "spins opposed in all of the Fe–Fe pairs at 5.46 Å, none at 5.58 Å and half at 6.51 Å", "energy_meV_per_magnetic_atom": -3.5}, {"order": "spins opposed in all of the Fe–Fe pairs at 5.46 Å, all at 5.58 Å and none at 6.51 Å", "energy_meV_per_magnetic_atom": -2.3}, {"order": "parallel spins", "energy_meV_per_magnetic_atom": 0}]}, "ground_state": {"method": "r²SCAN", "program": "dft", "energy_above_hull_meV_per_atom": 18}, "notes_on_the_results": {"notes": ["By their coarse meshes of k-points, the list's energies can be several meV off.", "Spins are parallel out to 5.46 Å, and opposed in all of the Fe–Fe pairs at 5.58 Å and in half at 6.51 Å. The spins form alternating (110) layers, 4.9 Å apart.", "This is the lowest state found from seven collinear starts. The list's distances and energies, per Fe, are from rougher runs with fewer k-points, on the structure relaxed from parallel spins. With the full k-points, and relaxed only where that promised a gain, this state lies 4.4 meV per Fe below parallel spins. Relaxing this order promised next to no gain, so its structure is the one to which the parallel start relaxed. The list leaves out further states, from +0.2 up.", "Without a U, the gap in r²SCAN of a compound with moments on an open d shell can be several times too narrow."]}}